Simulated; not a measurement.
{"title": "On HfF₄(100), one Hf atom takes 4 hfac in exchange for the surface's halide", "sort": "ligand exchange", "process": "A model of a step in thermal atomic layer etching. Materials and reagents are varied systematically, so this pair needn't be a known or workable etch.", "surface": "HfF₄(100). The reacting atom is one of the top Hf atoms, chosen for its low coordination. It starts with 6 F as neighbours, of which 1 F is terminal.", "notation": "Each energy is that of its equation's right side less the left, so it's negative where energy is released. What isn't in square brackets is a gas. hfac is hexafluoroacetylacetonate.", "series": [{"series": "On fluorides and fluorinated surfaces, a metal atom takes 4 hfac in exchange for the surface's halide", "what_changes": "the surface", "here": "HfF₄(100)"}, {"series": "On surfaces of HfF₄, a metal atom takes 4 hfac in exchange for the surface's halide", "what_changes": "the face or the site", "here": "HfF₄(100)"}, {"series": "On HfF₄(100), one Hf atom takes 4 of an anionic ligand in exchange for the surface's halide", "what_changes": "the ligand", "here": "hfac"}, {"series": "On HfF₄(100), one Hf atom takes one hfac after another", "what_changes": "their number", "here": 4}, {"series": "On fluorides and fluorinated surfaces, a metal atom takes as many hfac as its valence", "what_changes": "the surface", "here": "HfF₄(100)"}], "method": {"slab": "The slab was cut from the crystal, at r²SCAN+rVV10's lattice, as a stoichiometric and nonpolar one whose ending the learned potential PET-MAD chose. Both its sides were relaxed in r²SCAN+rVV10 before its lowest atoms were held. For this record DFT relaxed all but the 54 held atoms of the slab's 160 (Hf₃₂F₁₂₈), in a periodic cell of 12.51 by 12.51 Å at 104° (1.52 nm²) that is 32.5 Å high.", "dft": "Plane-wave PAW DFT in our DFT code, with a cutoff of 570 eV (around which the plane waves fade out), the Γ point alone, Gaussian smearing of 0.02 eV and a dipole correction. Each gas is one molecule in a box, at the same cutoff. Structures were converged on r²SCAN+rVV10's own forces, to 0.03 eV/Å unless a doubt says otherwise, by our optimiser, in which a learned potential only chooses the next point. Each energy is then a single point with a search for lower electronic states, magnetic ones included. The values in HSE06-D3(BJ), rev-vdW-DF2, RPBE and ωB97M-V are such single points on r²SCAN+rVV10's structures, and not those methods' own minima or saddles. RPBE has no dispersion term, so can put a state that dispersion binds, as it does a large adsorbed molecule, far too high. The values on a finer k-mesh are single points on the same structures.", "search": "Each changed surface was searched with the potential PET-MAD-S 1.6, learned from r²SCAN without spin, with D3(BJ) added, in 480 to 624 relaxations from random starts, short hot dynamics, ligands placed anew and hops of anions. Only forms in which every ligand is whole and bonded to the reacting atom, and no other metal atom has moved by over 1.6 Å, were counted. Those counts include a deeper search, from new starts and with more moves of anions, for the surface with 3 hfac on its Hf atom and 3 F fewer, the surface with 4 hfac on its Hf atom and 4 F fewer and the surface without its Hf atom and 4 F. For the surface with 4 hfac on its Hf atom and 4 F fewer, DFT also relaxed a form that was found from another start, or on the matching slab of Zr. The vacancy was also searched without the limit on moves, which gained 0.1 eV at most. More starts were then made from these states' forms and their relatives' (with other ligands, or more or fewer, on this slab or a like one), and most were first relaxed and ranked with a second learned potential. Such a start led DFT to the given form of [the surface with 4 hfac on its Hf atom and 4 F fewer]. This record's counts and times leave out that ranking, and the starts that weren't kept. Molecules' shapes and spins were searched with the learned potential OrbMol-v2. DFT relaxed the lowest one or few of each, and its own lowest is given. A lower form may exist.", "crystal": "The bulk crystal is HfF₄ in the space group C2/c, relaxed in r²SCAN+rVV10, with a 3×3×4 mesh of k-points."}, "known_errors": ["This sort missed our check against the temperatures at which chlorosilanes and TiCl₄ begin to etch fluoride powders, which tests only an order. Over 17 cases, the energy of an atom's whole removal from one flat face in r²SCAN+rVV10 put 28 of 38 like pairs (74%) in the measured order, where the mark was 75% and chance gives 50%. Those cases rest on seven slabs, and no other ligand or sort of surface was tested.", "A search with twice the effort and another seed led DFT to a form of one of the changed surfaces over 0.1 eV lower in 11 of 46 repeated cases (by up to 1.33 eV). Those repeats were made without any deeper search. On halides, slabs with 1.5 to 2.1 times the atoms changed 12 cases' energies by 0.076 eV on average (2.1% of their mean size), and by at most 0.22. VASP, on the same structures and where it found the same total moments, changed 26 cases' energies by 0.035 eV on average (1.3% of their mean size), and by at most 0.18. A finer k-mesh changed 24 cases' energies by 0.007 eV on average (0.2% of their mean size), and by at most 0.08.", "With two or more ligands on the atom, one search alone can miss a far lower form. ", "Molecules and crystals passed our check of the changes between like cases, against measured or tabulated enthalpies, which include the vibrations that these energies lack. r²SCAN+rVV10's mean errors, with their shares of the enthalpies' mean size, were 0.17 eV (5%) for 19 sublimations of halides, 0.10 eV (9%) for 13 gaseous dimers and adducts, 0.31 eV (33%) for 9 gas reactions that each exchange two to four F for Cl (half of it from InF₃ alone) and 0.33 eV (35%) for 4 reactions that form gaseous acetylacetonates. In the first two groups its values mostly lie above the enthalpies. On r²SCAN+rVV10's structures the four shares were 4, 8, 50 and 52% in HSE06-D3(BJ); 11, 10, 39 and 46% in rev-vdW-DF2; 43, 42, 41 and 53% in RPBE; 4, 5, 35 and 24% in ωB97M-V.", "Energies are electronic ones, extrapolated to no smearing, with no zero-point, thermal or entropy terms and no spin–orbit coupling. They hold for this slab and coverage, and the slab's size wasn't varied for this case.", "These are differences between minima. No barrier was calculated, nor any decomposition of the ligands, and each gas is the one written molecule, though some would condense or form larger ones."], "doubts": ["Some of these results are doubtful; see the notes after them."], "values": [{"quantity": "energy to take up the last ligand from its acid", "definition": "[the surface with 3 hfac on its Hf atom and 3 F fewer] + Hhfac → [the surface with 4 hfac on its Hf atom and 4 F fewer] + HF", "eV": {"r²SCAN+rVV10": 0.94, "HSE06-D3(BJ)": 1.15, "ωB97M-V": 0.85, "r²SCAN+rVV10 on a finer k-mesh": 0.94}}, {"quantity": "energy for the atom to leave with its ligands", "definition": "[the surface with 4 hfac on its Hf atom and 4 F fewer] → [the surface without its Hf atom and 4 F] + Hf(hfac)₄", "eV": {"r²SCAN+rVV10": 2.54, "HSE06-D3(BJ)": 1.31, "rev-vdW-DF2": 1.04, "ωB97M-V": 2.57, "r²SCAN+rVV10 on a finer k-mesh": 2.54}}, {"quantity": "energy for the atom to leave as its plain halide", "definition": "[the starting surface] → [the surface without its Hf atom and 4 F] + HfF₄", "eV": {"r²SCAN+rVV10": 3.65, "HSE06-D3(BJ)": 3.23, "rev-vdW-DF2": 2.69, "ωB97M-V": 3.69, "r²SCAN+rVV10 on a finer k-mesh": 3.65}}, {"quantity": "energy of the whole removal from this site", "definition": "[the starting surface] + 4 Hhfac → [the surface without its Hf atom and 4 F] + Hf(hfac)₄ + 4 HF", "eV": {"r²SCAN+rVV10": 2.92, "HSE06-D3(BJ)": 2.7, "rev-vdW-DF2": 2.39, "RPBE": 2.11, "ωB97M-V": 2.71, "r²SCAN+rVV10 on a finer k-mesh": 2.92}, "agreement": "The 4 methods with dispersion agree on the sign, and span 0.53 eV, or 18% of r²SCAN+rVV10's value. RPBE, without dispersion, has the same sign as r²SCAN+rVV10."}, {"quantity": "energy of the whole removal from the bulk crystal", "definition": "[one Hf atom's share of the bulk crystal] + 4 Hhfac → Hf(hfac)₄ + 4 HF", "eV": {"r²SCAN+rVV10": 2.0, "HSE06-D3(BJ)": 1.85, "rev-vdW-DF2": 1.68, "RPBE": 1.79, "ωB97M-V": 1.8}, "agreement": "The 4 methods with dispersion agree on the sign, and span 0.32 eV, or 16% of r²SCAN+rVV10's value. RPBE, without dispersion, has the same sign as r²SCAN+rVV10."}], "notes": ["In the search for the surface with 3 hfac on its Hf atom and 3 F fewer, the learned potential met a form 1.35 eV below its own lowest, in which a ligand was no longer bonded to the reacting atom, and which DFT didn't calculate. That form was passed over, so the state may be metastable.", "In the search for the surface with 4 hfac on its Hf atom and 4 F fewer, the learned potential met a form 0.23 eV below the given one, in which a ligand was no longer bonded to the reacting atom, and which DFT didn't calculate. That form was passed over, so the state may be metastable.", "With 4 hfac, the Hf atom has moved 3.4 Å from its site, and is already partly removed."], "states": {"about": "All of these are r²SCAN+rVV10's, unless a key names another method. An atom's number is its place in the cell, and a bonded neighbour is any atom within about 1.3 times the sum of the covalent radii. A slab's gap and edges are those of the whole thin slab at its k-points, surface states and underside included, so they aren't the material's own. Where a molecule has no bound empty level, its LUMO is a state of its box. The dipole is the whole cell's, and is positive where its positive end is on top. Numbers differ from state to state. Positions are those of the reacting atom, its ligands and their bonded neighbours, or of the atoms around a vacancy, with the vacuum along +z.", "each": [{"state": "the starting surface", "formula": "Hf₃₂F₁₂₈", "bonded_neighbours_Å": {"Hf30": "F148 1.87, F128 2.01, F134 2.02, F117 2.02, F139 2.04, F109 2.11"}, "bonds_that_tie_it_to_the_surface_Å": {"Hf30": [2.01, 2.02, 2.02, 2.04, 2.11]}, "bader_charges_e": {"Hf30": 2.91}, "gap_eV": {"r²SCAN+rVV10": 6.05, "HSE06-D3(BJ)": 7.61}, "band_edges_from_the_vacuum_eV": {"r²SCAN+rVV10": {"highest_filled": -10.83, "lowest_empty": -4.78}, "HSE06-D3(BJ)": {"highest_filled": -11.99, "lowest_empty": -4.38}}, "dipole_e_Å": 0.0, "positions_Å": "Hf30 4.20 6.51 17.83; F109 5.38 6.00 16.17; F117 4.10 4.52 18.15; F128 5.95 7.34 18.35; F134 3.69 8.34 17.14; F139 2.76 6.08 16.46; F148 3.32 6.80 19.46"}, {"state": "the surface with 3 hfac on its Hf atom and 3 F fewer", "formula": "Hf₃₂C₁₅H₃O₆F₁₄₃", "other_starts_relaxed_by_dft_lie_higher_by_eV": [0.37, 0.38, 0.38], "bonded_neighbours_Å": {"Hf30": "F132 2.08, F143 2.08, F140 2.11, F137 2.14, F109 2.16, O172 2.10, O158 2.15, O186 2.20"}, "bonds_that_tie_it_to_the_surface_Å": {"Hf30": [2.08, 2.08, 2.11, 2.14, 2.16]}, "ligands'_bonds_to_metal_atoms_Å": ["hfac: O158–Hf30 2.15, O170–Hf24 2.07", "hfac: O172–Hf30 2.10, O184–Hf21 2.10", "hfac: O186–Hf30 2.20, O198–Hf29 2.02"], "rise_from_its_starting_place_Å": 0.19, "bader_charges_e": {"Hf30": 2.96, "O158": -1.24, "O170": -1.24, "O172": -1.24, "O184": -1.24, "O186": -1.24, "O198": -1.25, "sum over the ligands": -2.04}, "gap_eV": {"r²SCAN+rVV10": 3.03, "HSE06-D3(BJ)": 3.87}, "dipole_e_Å": 0.96}, {"state": "the surface with 4 hfac on its Hf atom and 4 F fewer", "formula": "Hf₃₂C₂₀H₄O₈F₁₄₈", "other_starts_relaxed_by_dft_lie_higher_by_eV": [0.35, 0.82, 0.97, 0.97, 1.07, 1.17, 1.48], "bonded_neighbours_Å": {"Hf30": "O197 2.04, O171 2.14, O199 2.15, O211 2.16, O183 2.16, O157 2.39, F140 2.12, F133 2.18"}, "bonds_that_tie_it_to_the_surface_Å": {"Hf30": [2.12, 2.18]}, "ligands'_bonds_to_metal_atoms_Å": ["hfac: O157–Hf21 2.22, O157–Hf30 2.39, O169–Hf21 2.14", "hfac: O171–Hf30 2.14, O183–Hf30 2.16", "hfac: O185–Hf29 2.24, O197–Hf30 2.04", "hfac: O199–Hf30 2.15, O211–Hf30 2.16"], "rise_from_its_starting_place_Å": 2.17, "bader_charges_e": {"Hf30": 2.83, "O157": -1.26, "O169": -1.21, "O171": -1.22, "O183": -1.23, "O185": -1.22, "O197": -1.25, "O199": -1.21, "O211": -1.24, "sum over the ligands": -2.68}, "gap_eV": {"r²SCAN+rVV10": 2.71, "HSE06-D3(BJ)": 3.59}, "band_edges_from_the_vacuum_eV": {"r²SCAN+rVV10": {"highest_filled": -7.28, "lowest_empty": -4.57}, "HSE06-D3(BJ)": {"highest_filled": -7.81, "lowest_empty": -4.22}}, "dipole_e_Å": 1.46, "positions_Å": "Hf21 7.68 8.74 17.76; Hf24 2.93 2.64 17.80; Hf29 2.60 10.23 17.04; Hf30 4.91 9.10 20.00; F133 3.68 8.97 18.21; F140 6.05 9.82 18.36; O157 6.13 7.48 18.72; C158 6.22 6.22 19.01; C159 4.90 5.45 19.09; F160 4.82 4.53 18.11; F161 3.88 6.29 18.99; F162 4.80 4.78 20.25; C163 7.37 5.56 19.38; C164 8.49 6.36 19.67; C165 9.37 6.00 20.88; F166 8.94 6.79 21.89; F167 10.65 6.26 20.67; F168 9.22 4.74 21.26; O169 8.70 7.48 19.17; H170 7.32 4.53 19.70; O171 4.60 9.79 22.00; C172 5.36 9.98 22.98; C173 4.61 10.32 24.27; F174 3.85 9.27 24.63; F175 3.80 11.37 24.08; F176 5.43 10.60 25.29; C177 6.75 9.94 22.97; C178 7.44 9.76 21.78; C179 8.96 10.00 21.81; F180 9.20 11.31 21.77; F181 9.49 9.51 22.94; F182 9.55 9.42 20.77; O183 6.94 9.50 20.65; H184 7.30 10.15 23.88; O185 1.68 10.66 19.03; C186 1.60 11.38 20.05; C187 0.36 11.19 20.95; F188 -0.55 10.43 20.40; F189 -0.19 12.34 21.34; F190 0.82 10.58 22.08; C191 2.57 12.27 20.56; C192 3.90 12.08 20.36; C193 4.93 13.09 20.86; F194 4.36 14.13 21.48; F195 5.77 12.50 21.74; F196 5.66 13.54 19.84; O197 4.41 11.06 19.77; H198 2.23 13.09 21.18; O199 2.98 8.30 20.52; C200 2.59 7.42 21.33; C201 1.12 7.01 21.17; F202 0.77 6.08 22.06; F203 0.31 8.05 21.31; F204 0.96 6.50 19.94; C205 3.38 6.74 22.26; C206 4.75 6.79 22.15; C207 5.63 5.99 23.13; F208 6.32 6.85 23.89; F209 6.51 5.23 22.47; F210 4.91 5.21 23.93; O211 5.41 7.42 21.27; H212 2.92 6.07 22.97"}, {"state": "Hhfac", "formula": "C₅H₂O₂F₆", "bonded_neighbours_Å": {"H1": "O14 1.01"}, "bader_charges_e": {"H1": 0.65, "O14": -1.16}}, {"state": "HF", "formula": "HF", "bonded_neighbours_Å": {"H1": "F2 0.92"}, "bader_charges_e": {"H1": 0.72, "F2": -0.72}}, {"state": "the surface without its Hf atom and 4 F", "formula": "Hf₃₁F₁₂₄", "other_starts_relaxed_by_dft_lie_higher_by_eV": [0.05, 0.13, 0.31], "bonded_neighbours_Å": {"F136": "Hf30 1.91", "F115": "Hf24 1.88", "Hf21": "F126 1.88, F138 1.89, F108 2.01, F109 2.11, F125 2.13, F112 2.14", "Hf24": "F115 1.88, F140 1.89, F141 2.03, F116 2.07, F121 2.11, F130 2.13", "Hf29": "F143 1.86, F129 2.03, F123 2.05, F128 2.06, F127 2.06, F137 2.08", "Hf22": "F52 2.02, F50 2.03, F112 2.04, F53 2.04, F45 2.08, F118 2.08, F111 2.09", "F126": "Hf21 1.88", "Hf25": "F139 1.88, F131 1.91, F122 2.13, F141 2.14, F117 2.15, F114 2.16, F108 2.20"}, "gap_eV": {"r²SCAN+rVV10": 5.8, "HSE06-D3(BJ)": 7.39}, "dipole_e_Å": -0.1, "positions_Å": "Hf21 -1.84 -3.47 17.81; Hf22 -2.16 -6.42 15.01; Hf24 2.93 2.53 17.92; Hf25 -0.41 0.39 17.89; Hf29 2.57 10.26 16.90; F115 2.97 4.06 19.01; F126 -1.27 -4.56 19.22; F136 2.88 6.15 16.21"}, {"state": "Hf(hfac)₄", "formula": "HfC₂₀H₄O₈F₂₄", "bonded_neighbours_Å": {"Hf1": "8 O at 2.14 to 2.18"}, "bader_charges_e": {"Hf1": 2.82, "O2": -1.21, "O14": -1.21, "O16": -1.21, "O28": -1.21, "O30": -1.21, "O42": -1.21, "O44": -1.21, "O56": -1.21}, "homo_lumo_gap_eV": {"r²SCAN+rVV10": 3.03, "HSE06-D3(BJ)": 3.87}, "positions_Å": "Hf1 10.50 10.59 11.05; O2 10.98 11.25 9.06; C3 10.58 12.19 8.31; C4 11.46 12.40 7.08; F5 11.48 11.29 6.33; F6 12.71 12.67 7.45; F7 11.02 13.41 6.31; C8 9.46 12.98 8.52; C9 8.63 12.72 9.60; C10 7.36 13.55 9.81; F11 6.29 12.75 9.90; F12 7.15 14.42 8.83; F13 7.46 14.23 10.96; O14 8.81 11.84 10.49; H15 9.20 13.76 7.81; O16 12.65 10.56 11.10; C17 13.51 9.81 10.58; C18 14.95 10.22 10.93; F19 15.86 9.42 10.38; F20 15.12 10.20 12.26; F21 15.18 11.47 10.50; C22 13.30 8.70 9.77; C23 12.00 8.29 9.46; C24 11.79 7.05 8.59; F25 11.10 6.13 9.29; F26 12.94 6.49 8.19; F27 11.08 7.37 7.51; O28 10.93 8.83 9.84; H29 14.14 8.14 9.39; O30 8.74 9.37 11.09; C31 8.42 8.32 11.71; C32 7.01 7.81 11.37; F33 6.70 6.69 12.02; F34 6.93 7.57 10.05; F35 6.11 8.75 11.68; C36 9.19 7.62 12.63; C37 10.48 8.05 12.95; C38 11.32 7.25 13.96; F39 12.44 6.82 13.36; F40 10.67 6.18 14.44; F41 11.67 8.03 14.98; O42 11.08 9.05 12.49; H43 8.80 6.73 13.10; O44 11.18 12.63 11.40; C45 10.82 13.55 12.17; C46 11.42 14.92 11.81; F47 10.98 15.29 10.60; F48 11.08 15.87 12.69; F49 12.75 14.84 11.76; C50 9.95 13.44 13.25; C51 9.45 12.19 13.58; C52 8.55 12.02 14.82; F53 8.34 13.18 15.45; F54 9.13 11.18 15.68; F55 7.37 11.52 14.46; O56 9.66 11.11 12.97; H57 9.70 14.30 13.84"}, {"state": "HfF₄", "formula": "HfF₄", "bonded_neighbours_Å": {"Hf1": "F5 1.89, F2 1.89, F4 1.89, F3 1.89"}, "bader_charges_e": {"Hf1": 2.78, "F5": -0.69}}]}, "notes_on_the_results": {"doubts": ["In the surface with 3 hfac on its Hf atom and 3 F fewer the ligands come within 2.6 Å of their periodic images, so its energy is that of a crowded layer.", "In the surface with 4 hfac on its Hf atom and 4 F fewer the ligands come within 2.6 Å of their periodic images, so its energy is that of a crowded layer."]}, "run_times": ["r²SCAN+rVV10 relaxation in our DFT code, with the learned potential PET-MAD choosing the steps, 21 runs (155 to 212 atoms): 59 to 672 s each on 16 vCPUs (AMD EPYC, AMD EPYC 9755, Intel Xeon).", "r²SCAN+rVV10 single point in our DFT code, with a search for lower electronic states, 24 runs (155 to 212 atoms): 144 to 3,987 s each on 16 vCPUs (AMD EPYC, AMD EPYC 9755, Intel Xeon).", "search for low forms with the learned potential PET-MAD and D3(BJ), 8 runs (155 to 212 atoms): 1,800 to 9,210 s each on 16 vCPUs (AMD EPYC, Intel Xeon).", "search for low forms with the learned potential PET-MAD and D3(BJ), 4 runs (155 to 186 atoms): 2,916 to 4,530 s each on 32 vCPUs (AMD EPYC).", "rev-vdW-DF2 single point in our DFT code, with a search for lower electronic states, 5 runs (155 to 212 atoms): 68 to 275 s each on 16 vCPUs (AMD EPYC, AMD EPYC 9755).", "RPBE single point in our DFT code, with a search for lower electronic states, 5 runs (155 to 212 atoms): 55 to 266 s each on 16 vCPUs (AMD EPYC, AMD EPYC 9755).", "HSE06-D3(BJ) single point in our DFT code, with a search for lower electronic states, 3 runs (155 to 199 atoms): 26 to 30 s each on one H200.", "ωB97M-V single point in our DFT code, with a search for lower electronic states, 3 runs (155 to 199 atoms): 72 to 86 s each on one H200.", "a run of our DFT code that needed more memory, 2 runs (155 to 199 atoms): 655 to 1,416 s each on 16 vCPUs (AMD EPYC).", "r²SCAN+rVV10 single point in our DFT code, with a search for lower electronic states, 2 runs (155 to 199 atoms): 301 to 850 s each on 32 vCPUs (AMD EPYC).", "HSE06-D3(BJ) single point in our DFT code, with a search for lower electronic states, 2 runs (155 to 212 atoms): 26 to 34 s each on one H100.", "ωB97M-V single point in our DFT code, with a search for lower electronic states, 2 runs (155 to 212 atoms): 77 to 95 s each on one H100.", "search for a molecule's low forms with the learned potential OrbMol-v2, 4 runs (2 to 57 atoms): 16 to 1,198 s each on 8 vCPUs (AMD EPYC, Intel Xeon).", "r²SCAN+rVV10 relaxation of a molecule in our DFT code, with the learned potential OrbMol-v2 choosing the steps, 4 runs (2 to 57 atoms): 12 to 90 s each on 16 vCPUs (AMD EPYC).", "r²SCAN+rVV10 single point of a molecule in our DFT code, with a search for lower electronic states, 4 runs (15 to 57 atoms): 26 to 119 s each on 16 vCPUs (AMD EPYC).", "rev-vdW-DF2 single point of a molecule in our DFT code, with a search for lower electronic states, 2 runs (15 to 57 atoms): 20 to 66 s each on 16 vCPUs (AMD EPYC).", "RPBE single point of a molecule in our DFT code, with a search for lower electronic states, 2 runs (15 to 57 atoms): 13 to 42 s each on 16 vCPUs (AMD EPYC).", "HSE06-D3(BJ) single point of a molecule in our DFT code, with a search for lower electronic states, 3 runs (5 to 57 atoms): 11 to 21 s each on one H200.", "ωB97M-V single point of a molecule in our DFT code, with a search for lower electronic states (15 atoms): 22 s on one H200.", "r²SCAN+rVV10 single point of a molecule in our DFT code, with a search for lower electronic states, 4 runs (2 to 5 atoms): 27 to 57 s each on 8 vCPUs (AMD EPYC).", "rev-vdW-DF2 single point of a molecule in our DFT code, with a search for lower electronic states, 2 runs (2 to 5 atoms): 18 to 22 s each on 8 vCPUs (AMD EPYC).", "RPBE single point of a molecule in our DFT code, with a search for lower electronic states, 2 runs (2 to 5 atoms): 9 to 11 s each on 8 vCPUs (AMD EPYC).", "HSE06-D3(BJ) single point of a molecule in our DFT code, with a search for lower electronic states (2 atoms): 19 s on 8 vCPUs (AMD EPYC).", "ωB97M-V single point of a molecule in our DFT code, with a search for lower electronic states (2 atoms): 66 s on 8 vCPUs (AMD EPYC).", "ωB97M-V single point of a molecule in our DFT code, with a search for lower electronic states, 2 runs (5 to 57 atoms): 17 to 55 s each on one H100.", "r²SCAN+rVV10 single point of the bulk crystal in our DFT code, with a search for lower electronic states (30 atoms): 32 s on 16 vCPUs (AMD EPYC).", "rev-vdW-DF2 single point of the bulk crystal in our DFT code, with a search for lower electronic states (30 atoms): 13 s on 16 vCPUs (AMD EPYC).", "RPBE single point of the bulk crystal in our DFT code, with a search for lower electronic states (30 atoms): 12 s on 16 vCPUs (AMD EPYC).", "HSE06-D3(BJ) single point of the bulk crystal in our DFT code, with a search for lower electronic states (30 atoms): 26 s on one H200.", "ωB97M-V single point of the bulk crystal in our DFT code, with a search for lower electronic states (30 atoms): 43 s on one H200."]}